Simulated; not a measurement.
{"formula": "Li3YSc2Te6", "space_group": "C2/m", "property": "spin–orbit splittings at the band edges", "method": {"name": "r²SCAN with spin–orbit coupling", "program": "dft", "known_error": "In our tests on 11 semiconductors with no atom heavier than tellurium, r²SCAN's split-off energies were typically 5% under the measured ones (in Carrier and Wei, arXiv:cond-mat/0403409), while its gaps are usually too narrow, and its spin splittings have had only one test against measurement (Sakano et al., arXiv:1205.3005)."}, "notes": ["The bands, and so the gap, were made self-consistent with spin–orbit coupling, with no atom moved.", "The crystal has an inversion, which with time reversal keeps every level twofold, so no band's spins are split.", "Coordinates of k are in the reciprocal axes of the conventional cell.", "The remaining notes are on the crystal's structure and ground state.", "Without spin–orbit coupling, a narrow gap in r²SCAN+rVV10 of a compound of Sb, Te, Hg or Tl can be too wide as well as too narrow.", "With spin–orbit coupling a gap in r²SCAN+rVV10 is usually too narrow, so it needn't be nearer the real one than the gap without."], "structure": {"cell": {"a": 7.286, "b": 12.622, "c": 7.369, "beta": 109.28}, "sites": [["Li", "2a", 0, 0, 0], ["Li", "4g", 0, 0.3362, 0], ["Y", "2d", 0, 0.5, 0.5], ["Sc", "4h", 0, 0.1671, 0.5], ["Te", "4i", 0.2375, 0, 0.7479], ["Te", "8j", 0.2448, 0.1726, 0.2528]], "relaxed_in": "r²SCAN+rVV10", "starting_structure": "a calculated one from the Alexandria database"}, "values": {"r²SCAN_gap_without_the_coupling_eV": 0.96, "r²SCAN_gap_with_the_coupling_eV": 0.67, "valence_top_at": "Γ", "conduction_bottom_at": "zone-boundary point k = (0, 1, 0)", "valence_split_off_energy_eV": 0.93, "valence_spin_splitting_meV": 0, "valence_spin_splitting_coefficient_α_eV_Å": 0, "conduction_spin_splitting_meV": 0, "conduction_spin_splitting_coefficient_α_eV_Å": 0}, "ground_state": {"method": "r²SCAN+rVV10", "program": "dft", "energy_above_hull_meV_per_atom": 15, "magnetic_order": "none"}, "notes_on_the_results": {"notes": ["Without the coupling, the valence edge at Γ has three levels within 122 meV. With it, the second pair of levels there lies 82 meV lower than the first, and the third 974 meV lower. That fits one threefold level which the crystal field has split, with a split-off energy of 927 meV, though the levels' orbitals weren't examined.", "Without the coupling, the conduction edge isn't a threefold level that lies clear of the other bands, so it gets no split-off energy."]}, "run_times": {"this_property": ["r²SCAN single point, 2 runs (12 atoms): 13 s (40 k-points) and 18 s (5×5×5 k-mesh) on 4 vCPUs (Intel Xeon).", "r²SCAN single point with band energies (12 atoms, 40 k-points, bands at 79 k-points): 17 s on 16 vCPUs (Intel Xeon).", "r²SCAN single point with band energies, 2 runs (12 atoms, 40 k-points): 13 s (bands at 8 k-points) and 20 s (bands at 40 k-points) on 4 vCPUs (Intel Xeon).", "r²SCAN+SOC single point with band energies (12 atoms, 40 k-points, with a search for the band edges over many further k-points): 26 s on 16 vCPUs (Intel Xeon).", "Together these used 16 vCPU-minutes."]}}